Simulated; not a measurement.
{"film": "amorphous In–Ga–Zn oxide (In:Ga:Zn = 1:2:1)", "defect": "one added H", "method": "Plane-wave PAW DFT in VASP 6.6.1, with the potentials In_d, Ga_d_GW, Zn, O and H, at 450 eV, in a periodic amorphous cell of about 72 metal atoms, made self-consistent at the one k-point (¼, ¼, ¼). Each run begins with a rough one in PBEsol, which in a charged cell gives a BRMIX warning, as it starts from neutral atoms. Every run is a single point at a structure that r²SCAN relaxed in our DFT code, in a cell that a learned potential had quenched. A defect's structure is a minimum from a search about one site. It needn't be the lowest there, nor its charge the stable one. The cell has one defect for about 100 O, and a uniform background cancels any charge. Its O are matched to the perfect film's by the least movement, which also names any vacant site, and a distance from the defect is from the nearest of that site and its H. r²SCAN and LAK are meta-GGAs, and HSE06 is a screened hybrid. A shift is a core electron's binding energy, as XPS sees it, less its element's mean in the perfect cell. An initial-state shift has no hole, and is that of the depth of r²SCAN's 1s level, for the metals too. A shift with the hole comes from the cost in total energy of taking an electron from one atom's O 1s, In 3d, Ga 2p or Zn 2p shell and out of the cell, while the valence electrons relax, without spin, and the atoms and the other core electrons are held. That cost less the 1s level's depth is set against its mean over eight O, or two atoms of that metal, drawn at random from the perfect cell, and the difference is added to the initial-state shift. A defect's cell is aligned with the perfect one on the levels of the half of the atoms that lie furthest from the defect. The atoms described are any hydroxyl's O, the nearest metal to any H on metal and, where electrons are trapped, the nearby metal or pair of metals whose spheres gain most s electrons in r²SCAN. Beside an H, those must also match the metals that hold the electrons in our DFT code. If that leaves no O or no metal, the most changed one is added, which is that within 4 Å whose 1s level the defect moves most, up or down. In, Ga and Zn count as bonded to O within 2.65, 2.35 and 2.5 Å, and to H within 2.45, 2.2 and 2.25, and H to O within 1.3.", "film's_making": "The film is modelled by 8 cubic, periodic and stoichiometric cells of 171 atoms, with no surface and no hydrogen of their own. A learned potential cooled each from a melt, at 10 K/ps from 1,900 to 700 K, at no pressure. r²SCAN relaxed the cells to zero pressure, though a cube keeps a shear stress of about 1 GPa, and aged them: it put a vacancy (neutral, and +2) or a proton at each O, or a hydride beside each metal atom, relaxed, undid that and relaxed again, and kept any form that was over 0.04 eV lower with no O–O or metal–metal bond. A wider search can still find lower ones. A sputtered or ALD film isn't made so, and its structure may differ.", "known_errors": "An initial-state shift can have the wrong sign beside a defect: in our first 450 or so defects, r²SCAN's hole added 0.4 to 1.0 eV at a hydroxyl, and took 0.3 to 1.0 eV from a metal with trapped electrons, 0.2 ± 0.1 from a hydride's metal and 0.1 ± 0.2 from an O beside a vacancy. Beside a charged defect that was alone, with no free carriers, the shifts would be roughly 0.2 eV higher for each positive charge and lower for each negative one, which can be 100% of them, and that isn't added. The few drawn atoms leave the zero of the shifts with a hole unsure by about 0.04 eV, or 8% of a shift of 0.5 eV. In five defects' cells, a cutoff of 600 eV or four k-points moved r²SCAN's shifts by at most 0.01 eV, or 2% of their mean size. Between gases, such shifts were within about 5% of those of PySCF with all electrons, though each metal had only two or three gases. No larger cell was tried, and no second code has repeated a film.", "lab_check": "Against hydroxyls' measured O 1s shifts in eight crystalline hydroxides and oxyhydroxides, r²SCAN's were 14% (0.16 eV) off on average, mostly too small, which passes our bar of 25%. LAK's and HSE06's were 12% off. In amorphous InGaZnO₄, ZnGa₂O₄ and ZnAl₂O₄, seven separations of O 1s from a metal's line, less the same in that metal's own oxide, were 92% (0.23 eV) off in r²SCAN, which misses that bar, though the sources themselves scatter by 0.1 to 0.3 eV. The shifts of metal–metal bonds in GaSe and InSe had the right sign and were 33% too small, but are too few for a test. No shift at a vacancy or a hydride was checked.", "series": "XPS shifts: added H atoms in amorphous In–Ga–Zn oxide (In:Ga:Zn = 1:2:1)", "cell": {"name": "cell 3, site 118", "atoms_with_no_defect": "In18 Ga36 Zn18 O99", "side_Å": 12.83, "film's_density_g/cm³": 5.66}, "charge": "−1", "hydrogen_is": "a hydroxyl", "atoms_within_4_Å_of_the_defect_or_described_below,_by_their_numbers_in_this_cell,_xyz_in_Å": "H 171: 0.00 0.00 0.00; O 141: -0.07 -0.98 -0.11; O 118: 0.11 1.65 0.34; Zn 69: 0.72 -1.40 1.73; Zn 62: -1.54 1.28 1.35; Ga 49: 1.09 1.84 -1.25; In 7: 1.31 -1.50 -1.75; O 110: 2.16 0.38 -1.54; O 105: -0.49 -0.16 2.65; O 165: -2.86 -0.01 0.70; In 0: -2.18 -2.01 0.17; O 84: 2.57 -1.01 1.11; O 113: -0.26 -0.98 -3.02; O 161: 0.25 2.01 -2.84; Ga 44: -0.90 0.72 -3.37; Zn 54: -3.35 1.02 -0.86; O 93: -2.54 0.84 -2.62; In 13: 0.94 3.51 0.96; O 87: -2.72 2.69 -0.12; O 123: 1.79 -3.32 -0.80; O 97: 2.30 3.07 -0.64; In 10: 3.86 0.29 -0.39; Ga 32: 0.47 0.92 3.79; O 83: -2.83 -1.99 -1.86; O 162: 0.99 -3.27 1.96; In 15: -0.18 -3.97 0.36", "about_this_form": ["Its H is bonded as at charge +1, and metals nearby trap the two further electrons. Except in Ga-rich films with no In, such forms nearly always lie over their site's form at +1 in HSE06, even with the Fermi level at the conduction edge."], "atoms": [{"line": "O 1s of atom 141", "is": "a hydroxyl's O", "neighbours_(and_how_many_O_each_metal_has)": "Zn at 2.06 Å (4 O), In at 2.21 Å (5 O), In at 2.37 Å (5 O); H at 0.990 Å", "from_the_defect_Å": 0.99, "in_the_perfect_film": "Zn at 2.05 Å (4 O), In at 2.09 Å (5 O), In at 2.20 Å (5 O), In at 2.26 Å (6 O)", "moved_from_there_Å": 1.14, "initial-state_shift_in_r²SCAN_eV": 0.3, "of_which_the_change_from_the_perfect_film_eV": 0.02, "shift_with_the_hole_eV": {"r²SCAN": 0.62, "LAK": 0.72, "HSE06": 0.59}}, {"line": "In 3d of atom 15", "is": "a metal with a share of the trapped electrons", "neighbours": "O at 2.10, 2.17, 2.38 and 2.42 Å; nearest metal In at 2.81 Å", "from_the_defect_Å": 3.99, "in_the_perfect_film": "O at 2.03, 2.05, 2.21, 2.26, 2.39 and 2.49 Å; nearest metal Zn at 3.02 Å", "moved_from_there_Å": 0.6, "s_electrons_gained_in_r²SCAN": 0.16, "initial-state_shift_in_r²SCAN_eV": 0.12, "of_which_the_change_from_the_perfect_film_eV": -0.17, "shift_with_the_hole_eV": {"r²SCAN": -0.45, "LAK": -0.46, "HSE06": -0.5}}, {"line": "In 3d of atom 0", "is": "a metal with a share of the trapped electrons", "neighbours": "O at 2.14, 2.17, 2.28, 2.37 and 2.40 Å; nearest metal In at 2.81 Å", "from_the_defect_Å": 2.97, "in_the_perfect_film": "O at 2.09, 2.09, 2.11, 2.19 and 2.24 Å; nearest metal Zn at 3.09 Å", "moved_from_there_Å": 0.24, "s_electrons_gained_in_r²SCAN": 0.08, "initial-state_shift_in_r²SCAN_eV": -0.05, "of_which_the_change_from_the_perfect_film_eV": -0.12, "shift_with_the_hole_eV": {"r²SCAN": -0.55, "LAK": -0.57, "HSE06": -0.63}}], "other_atoms_within_4_Å": {"columns": "the atom (and its neighbours), its distance from the defect in Å, its initial-state shift in r²SCAN, and the change in that from the perfect film, in eV", "rows": ["O 118 (InGaZn) 1.69 -0.19 0.19", "Zn 69 (4 O) 2.35 0.07 0.07", "Zn 62 (5 O) 2.41 -0.06 0.16", "Ga 49 (4 O) 2.47 -0.30 0.13", "In 7 (5 O) 2.65 0.17 -0.18", "O 110 (In2Ga) 2.68 -0.18 -0.10", "O 105 (GaZn3) 2.70 0.37 -0.09", "O 165 (InZn3) 2.95 -0.07 -0.15", "O 84 (InGa2Zn) 2.98 -0.20 -0.10", "O 113 (InGa2) 3.18 0.09 -0.04", "O 161 (Ga2Zn) 3.48 0.08 0.00", "Ga 44 (4 O) 3.56 -0.11 -0.01", "Zn 54 (4 O) 3.60 0.35 -0.01", "O 93 (Ga2Zn) 3.74 0.18 -0.05", "In 13 (6 O) 3.75 -0.06 0.00", "O 87 (InGaZn2) 3.83 -0.20 0.00", "O 123 (In3Ga) 3.86 0.55 -0.21", "O 97 (In2Ga) 3.89 -0.42 -0.03", "In 10 (6 O) 3.89 -0.01 -0.06", "Ga 32 (4 O) 3.93 0.10 0.00", "O 83 (In2Ga) 3.93 -0.64 -0.21", "O 162 (InGaZn) 3.94 -0.83 -0.02"]}, "initial-state_shifts_in_r²SCAN_of_the_cell's_98_O_other_than_a_hydroxyl's": {"mean_change_from_the_perfect_film_of_the_13_within_4_Å_eV": -0.06, "greatest_eV": {"here": 0.78, "at_the_same_sites_in_the_perfect_film": 0.86}, "number_over_+0.8_eV": {"here": 0, "at_the_same_sites_in_the_perfect_film": 1}}, "rough_addition_to_the_shifts_beside_the_defect_if_it_were_alone,_with_no_background_or_free_carriers,_as_a_point_charge_in_the_film's_calculated_static_permittivity_eV": -0.22, "mean_seconds_for_one_hole_on_16_vCPUs,_with_the_last_two_starting_from_r²SCAN's_orbitals": {"the start in PBEsol": 249, "r²SCAN": 411, "LAK": 493, "HSE06": 2701}, "run_times": ["r²SCAN ground state, with core levels and field gradients, in VASP, 2 runs (171 to 172 atoms): 717 to 829 s each on 16 vCPUs (AMD EPYC, Intel Xeon).", "single points with a core hole in r²SCAN, then LAK, then HSE06, in VASP, 3 runs (172 atoms): 3,267 to 4,238 s each on 16 vCPUs (AMD EPYC, Intel Xeon).", "LAK ground state, with core levels and field gradients, in VASP (172 atoms): 903 s on 16 vCPUs (AMD EPYC).", "HSE06 ground state, with core levels and field gradients, in VASP (172 atoms): 3,663 s on 16 vCPUs (AMD EPYC)."]}